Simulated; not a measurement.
{"formula": "Pd2TiIn", "space_group": "Fm-3m", "property": "cell", "units": {"volume": "Å³ per atom", "a": "Å"}, "notes": ["A calculated cell leaves out zero-point and thermal expansion, unless its method names them.", "The starting structure is a calculated one from the Materials Cloud three-dimensional crystals database, as copied in the data set Massive Atomic Diversity, with 4 atoms in the primitive cell.", "Each ground state has the lowest of a few collinear magnetic orders, which needn't be the real crystal's.", "A method without structure_from relaxed the crystal itself. Its time sums all of its runs on this crystal, with any search of magnetic orders. A method with structure_from starts from that ground state, whose runs its time leaves out, and so does one with relaxed_again_from, which then relaxes the crystal by its own method. Runs on elements and free atoms, which many crystals share, are mostly left out too. Machines differ, so like runs' times can differ severalfold. K-points are counted before symmetry."], "calculated": {"learned potentials": [{"method": "MACE-MPA-0 (a learned potential that was trained on PBE), at its own relaxed structure and not DFT's", "program": "UPET 0.3.1; MACE 0.3.16; ASE 3.30", "calculation": "a look by learned potentials", "values": {"volume": 16.88}, "vCPU_hours": 0.55, "longest_run": "The learned potentials MACE-MPA-0, PET-MAD, PET-OMat and PET-OMATPES, relaxation in each (2 atoms): 41 s on 4 vCPUs (AMD EPYC)", "time_is_shared_with": ["PET-MAD", "PET-OMATPES", "PET-OMat"]}, {"method": "PET-MAD (a learned potential that was trained on r²SCAN), at its own relaxed structure and not DFT's", "program": "UPET 0.3.1; MACE 0.3.16; ASE 3.30", "calculation": "a look by learned potentials", "values": {"volume": 16.41}, "vCPU_hours": 0.55, "longest_run": "The learned potentials MACE-MPA-0, PET-MAD, PET-OMat and PET-OMATPES, relaxation in each (2 atoms): 41 s on 4 vCPUs (AMD EPYC)", "time_is_shared_with": ["PET-OMATPES", "PET-OMat", "MACE-MPA-0"]}, {"method": "PET-OMat (a learned potential that was trained on PBE), at its own relaxed structure and not DFT's", "program": "UPET 0.3.1; MACE 0.3.16; ASE 3.30", "calculation": "a look by learned potentials", "values": {"volume": 16.82}, "vCPU_hours": 0.55, "longest_run": "The learned potentials MACE-MPA-0, PET-MAD, PET-OMat and PET-OMATPES, relaxation in each (2 atoms): 41 s on 4 vCPUs (AMD EPYC)", "time_is_shared_with": ["PET-MAD", "PET-OMATPES", "MACE-MPA-0"]}, {"method": "PET-OMATPES (a learned potential that was trained on r²SCAN), at its own relaxed structure and not DFT's", "program": "UPET 0.3.1; MACE 0.3.16; ASE 3.30", "calculation": "a look by learned potentials", "values": {"volume": 16.46}, "vCPU_hours": 0.55, "longest_run": "The learned potentials MACE-MPA-0, PET-MAD, PET-OMat and PET-OMATPES, relaxation in each (2 atoms): 41 s on 4 vCPUs (AMD EPYC)", "time_is_shared_with": ["PET-MAD", "PET-OMat", "MACE-MPA-0"]}], "the local density approximation": [{"method": "LDA", "program": "our DFT code", "values": {"volume": 15.62, "a": 6.299}, "magnetic_order": "none", "vCPU_hours": 0.13, "longest_run": "Our DFT code, LDA single point (8 atoms, 256 k-points, spin-polarised, light settings): 13 s on 4 vCPUs (Intel Xeon)"}], "GGAs": [{"method": "AM05", "program": "VASP 6.6.1", "values": {"volume": 16.04, "a": 6.355}, "magnetic_order": "none"}, {"method": "BLYP", "program": "our DFT code", "values": {"volume": 17.68, "a": 6.564}, "magnetic_order": "none", "vCPU_hours": 0.12, "longest_run": "Our DFT code, BLYP single point (8 atoms, 256 k-points, spin-polarised, light settings): 12 s on 4 vCPUs (AMD EPYC)"}, {"method": "PBE", "program": "VASP 6.6.1", "values": {"volume": 16.81, "a": 6.455}, "magnetic_order": "none"}, {"method": "PBE", "program": "our DFT code", "values": {"volume": 16.82, "a": 6.456}, "magnetic_order": "none", "vCPU_hours": 0.13, "longest_run": "Our DFT code, PBE relaxation (4 atoms, 8×8×8 k-mesh, spin-polarised, 5 steps): 10 s on 4 vCPUs (AMD EPYC)"}, {"method": "PBEsol", "program": "our DFT code", "values": {"volume": 16.08, "a": 6.36}, "magnetic_order": "none", "vCPU_hours": 0.12, "longest_run": "Our DFT code, PBEsol relaxation (4 atoms, 15×15×15 k-mesh, 4 steps): 13 s on 4 vCPUs (AMD EPYC)"}, {"method": "PBEsol", "program": "VASP 6.6.1", "values": {"volume": 16.08, "a": 6.36}, "magnetic_order": "none"}, {"method": "revPBE", "program": "our DFT code", "values": {"volume": 17.14, "a": 6.496}, "magnetic_order": "none", "vCPU_hours": 0.11, "longest_run": "Our DFT code, revPBE relaxation (4 atoms, 8×8×8 k-mesh, spin-polarised, 5 steps): 11 s on 4 vCPUs (Intel Xeon)"}, {"method": "RPBE", "program": "our DFT code", "values": {"volume": 17.26, "a": 6.512}, "magnetic_order": "none", "vCPU_hours": 0.12, "longest_run": "Our DFT code, RPBE single point (8 atoms, 256 k-points, spin-polarised, light settings): 12 s on 4 vCPUs (AMD EPYC)"}], "GGAs with dispersion forces": [{"method": "BEEF-vdW", "program": "VASP 6.6.1", "values": {"volume": 17.1, "a": 6.492}, "magnetic_order": "none"}, {"method": "optB86b-vdW", "program": "VASP 6.6.1", "values": {"volume": 16.39, "a": 6.401}, "magnetic_order": "none"}, {"method": "optB88-vdW", "program": "VASP 6.6.1", "values": {"volume": 16.71, "a": 6.442}, "magnetic_order": "none"}, {"method": "PBE+D3", "program": "our DFT code", "values": {"volume": 16.15, "a": 6.37}, "magnetic_order": "none", "vCPU_hours": 0.11, "longest_run": "Our DFT code, PBE+D3 relaxation (4 atoms, 15×15×15 k-mesh, 4 steps): 11 s on 4 vCPUs (AMD EPYC)"}, {"method": "rev-vdW-DF2", "program": "VASP 6.6.1", "values": {"volume": 16.44, "a": 6.408}, "magnetic_order": "none"}, {"method": "revPBE+D3", "program": "our DFT code", "values": {"volume": 15.87, "a": 6.332}, "magnetic_order": "none", "vCPU_hours": 0.14, "longest_run": "Our DFT code, revPBE+D3 single point (8 atoms, 256 k-points, spin-polarised, light settings): 13 s on 4 vCPUs (Intel Xeon)"}, {"method": "rVV10", "program": "VASP 6.6.1", "values": {"volume": 17.12, "a": 6.494}, "magnetic_order": "none"}, {"method": "vdW-DF-cx", "program": "VASP 6.6.1", "values": {"volume": 16.16, "a": 6.37}, "magnetic_order": "none"}, {"method": "vdW-DF2", "program": "VASP 6.6.1", "values": {"volume": 18.22, "a": 6.631}, "magnetic_order": "none"}, {"method": "vdW-DF3-opt2", "program": "VASP 6.6.1", "values": {"volume": 16.38, "a": 6.4}, "magnetic_order": "none"}], "meta-GGAs": [{"method": "LAK", "program": "VASP 6.6.1", "values": {"volume": 17.32, "a": 6.52}, "magnetic_order": "none"}, {"method": "MS2", "program": "VASP 6.6.1", "values": {"volume": 16.19, "a": 6.374}, "magnetic_order": "none"}, {"method": "revTPSS", "program": "VASP 6.6.1", "values": {"volume": 16.09, "a": 6.362}, "magnetic_order": "none"}, {"method": "r²SCAN", "program": "our DFT code", "values": {"volume": 16.39, "a": 6.401}, "magnetic_order": "none", "vCPU_hours": 0.14, "longest_run": "Our DFT code, r²SCAN single point (8 atoms, 256 k-points, spin-polarised, light settings): 13 s on 4 vCPUs (AMD EPYC)"}, {"method": "r²SCAN", "program": "VASP 6.6.1", "values": {"volume": 16.42, "a": 6.404}, "magnetic_order": "none"}, {"method": "r²SCAN", "program": "ABINIT 10.8.3", "values": {"volume": 16.49, "a": 6.414}, "magnetic_order": "none"}, {"method": "r²SCAN+D3", "program": "our DFT code", "values": {"volume": 16.11, "a": 6.364}, "magnetic_order": "none", "vCPU_hours": 0.091, "longest_run": "Our DFT code, r²SCAN+D3 relaxation (4 atoms, 15×15×15 k-mesh, 4 steps): 16 s on 4 vCPUs (Intel Xeon)"}, {"method": "r²SCAN+D4", "program": "our DFT code", "values": {"volume": 16.27, "a": 6.385}, "magnetic_order": "none", "vCPU_hours": 0.13, "longest_run": "Our DFT code, r²SCAN+D4 single point (8 atoms, 256 k-points, spin-polarised, light settings): 12 s on 4 vCPUs (AMD EPYC)"}, {"method": "r²SCAN+rVV10", "program": "our DFT code", "values": {"volume": 16.2, "a": 6.376}, "magnetic_order": "none", "vCPU_hours": 0.11, "longest_run": "Our DFT code, r²SCAN+rVV10 relaxation (4 atoms, 8×8×8 k-mesh, spin-polarised, 4 steps): 14 s on 4 vCPUs (Intel Xeon)"}, {"method": "SCAN", "program": "VASP 6.6.1", "values": {"volume": 16.18, "a": 6.374}, "magnetic_order": "none"}], "hybrid functionals": [{"method": "B3LYP", "program": "our DFT code", "values": {"volume": 17.17, "a": 6.501}, "magnetic_order": "ferromagnetic", "vCPU_hours": 2.5, "longest_run": "Our DFT code, B3LYP relaxation (4 atoms, 7×7×7 k-mesh, spin-polarised, 5 steps): 3.9 min on 16 vCPUs (AMD EPYC)"}, {"method": "HSE06", "program": "our DFT code", "values": {"volume": 16.43, "a": 6.406}, "magnetic_order": "ferromagnetic", "vCPU_hours": 1.6, "longest_run": "Our DFT code, HSE06 relaxation (4 atoms, 7×7×7 k-mesh, spin-polarised, 4 steps): 2.3 min on 16 vCPUs (AMD EPYC)"}, {"method": "HSE06", "program": "VASP 6.6.1", "values": {"volume": 16.48, "a": 6.412}, "magnetic_order": "ferromagnetic"}, {"method": "HSE06+D3", "program": "our DFT code", "values": {"volume": 15.58, "a": 6.294}, "magnetic_order": "ferromagnetic", "vCPU_hours": 2.0, "longest_run": "Our DFT code, HSE06+D3 relaxation (4 atoms, 7×7×7 k-mesh, spin-polarised, 5 steps): 3.6 min on 16 vCPUs (AMD EPYC)"}, {"method": "HSEsol", "program": "our DFT code", "values": {"volume": 15.94, "a": 6.341}, "magnetic_order": "ferromagnetic", "vCPU_hours": 2.2, "longest_run": "Our DFT code, HSEsol relaxation (4 atoms, 7×7×7 k-mesh, spin-polarised, 5 steps): 2.4 min on 16 vCPUs (AMD EPYC)"}, {"method": "PBE0", "program": "our DFT code", "values": {"volume": 16.55, "a": 6.421}, "magnetic_order": "ferromagnetic", "vCPU_hours": 2.6, "longest_run": "Our DFT code, PBE0 relaxation (4 atoms, 7×7×7 k-mesh, spin-polarised, 4 steps): 4.1 min on 16 vCPUs (Intel Xeon)"}, {"method": "r²SCAN0", "program": "our DFT code", "values": {"volume": 16.35, "a": 6.396}, "magnetic_order": "ferromagnetic", "vCPU_hours": 2.4, "longest_run": "Our DFT code, r²SCAN0 relaxation (4 atoms, 7×7×7 k-mesh, spin-polarised, 4 steps): 4.4 min on 16 vCPUs (AMD EPYC)"}, {"method": "r²SCANh", "program": "our DFT code", "values": {"volume": 16.33, "a": 6.392}, "magnetic_order": "ferromagnetic", "vCPU_hours": 2.3, "longest_run": "Our DFT code, r²SCANh relaxation (4 atoms, 7×7×7 k-mesh, spin-polarised, 4 steps): 5.0 min on 16 vCPUs (AMD EPYC)"}]}, "without_a_value": [{"methods": ["r²SCAN-L in VASP"], "why": "Our set-up doesn't run it."}, {"methods": ["OFR2 in VASP"], "why": "Our set-up doesn't run it."}]}